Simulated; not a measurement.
{"formula": "Ba2Pd3Sn4Ge", "space_group": "P-4m2", "property": "Bader charges", "method": {"name": "r²SCAN, with Bader's analysis of the density", "program": "our DFT code", "known_error": "In our tests on over 100 crystals, our DFT code's and VASP's mean charges of an element differed by 0.01 e in the median, and by about 0.3 e at most, in perchlorates, where our DFT code's match a calculation with all the electrons."}, "notes": ["Sites are numbered by element in the order of the structure's list, and are given only where an element's atoms differ by 0.05 e or more.", "A Bader charge is not an oxidation state: in a salt it's usually smaller, and in an alloy it also counts how the atoms share the space.", "Our own script averages the atoms' charges, and gives any maximum of the density on a bond between two like atoms of a non-metal or metalloid to those atoms.", "Electrons between the atoms, as in an electride, count as an atom's unless the density has a maximum there.", "The values leave out spin–orbit coupling."], "structure": {"cell": {"a": 4.769, "c": 10.984}, "sites": [["Ba", "2g", 0, 0.5, 0.2467], ["Pd", "1a", 0, 0, 0], ["Pd", "2g", 0, 0.5, 0.6226], ["Sn", "1c", 0.5, 0.5, 0.5], ["Sn", "1d", 0, 0, 0.5], ["Sn", "2g", 0, 0.5, 0.8683], ["Ge", "1b", 0.5, 0.5, 0]], "relaxed_in": "r²SCAN", "starting_structure": "a calculated one from the Alexandria database"}, "values": {"mean_charges_e": {"Ba": 1.27, "Pd": -0.85, "Sn": 0.12, "Ge": -0.47}, "charges_of_unlike_sites_e": {"Pd1": -0.73, "Pd2": -0.91, "Sn1": 0.16, "Sn2": 0.18, "Sn3": 0.07}, "mean_basin_volumes_Å3": {"Ba": 26.5, "Pd": 24.4, "Sn": 24.9, "Ge": 23.9}}, "ground_state": {"method": "r²SCAN", "program": "our DFT code", "energy_above_hull_meV_per_atom": 43, "magnetic_order": "none"}, "run_times": {"this_property": ["Our DFT code, r²SCAN single point with Bader charges (10 atoms, 384 k-points): 46 s on 4 vCPUs (AMD EPYC)."]}}